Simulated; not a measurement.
{"step": "H in the O vacancy + H on a nearby anion → the vacancy + H₂, in a cell of charge +2", "site": "a vacancy of O", "place": "2.1 Å into the amorphous Al₂O₃ from interface 1, ZnO(11-20) under amorphous Al₂O₃", "stack": "amorphous Al₂O₃ on ZnO(11-20)", "series": ["the reactions of one O vacancy (at O222, a vacancy of O) in a stack of amorphous Al₂O₃ on ZnO(11-20), by the reagent", "the step H in the O vacancy + H on a nearby anion → the vacancy + H₂, in a cell of charge +2, at the O vacancy of amorphous Al₂O₃ in a stack of amorphous Al₂O₃ on ZnO(11-20), by its depth at interface 1, ZnO(11-20) under amorphous Al₂O₃"], "model": "The clean cell has 253 atoms and is 11.2 × 10.4 Å in the plane. It repeats 13 Å of ZnO and 12 Å of amorphous Al₂O₃, with no vacuum. The periodic stack has 13 Å of ZnO(11-20), at its own lattice, and 12 Å of amorphous Al₂O₃, with two abrupt interfaces and no hydrogen. The glass was melted and quenched between the crystal's faces, with springs to keep the crystal whole, on the learned potential NEP89, and then annealed on the learned potential PET-MAD, while a restraint kept the layers from polarising along the normal. This one was chosen from 8 that r²SCAN relaxed, by their energies, gaps, built-in fields and odd coordinations. r²SCAN aged it by keeping whichever of 210 local disturbances lowered it without ordering the glass further, and relaxed its atoms and its period. One that lowered it by 0.3 eV, at rough settings, wasn't kept. It is one model of many possible local structures. The disorder of so small a cell leaves a built-in field of about 0.7 V/nm in the film, in HSE06, which shifts its levels with depth.", "method": "Plane-wave PAW DFT in our DFT code, with waves that fade out about a cutoff of 510 eV and end at 561, the one k-point (¼, ¼, ¼) and 0.01 eV of Gaussian smearing. A model of springs sketched routes for this step, with its possible partners and the sides from which they meet. A learned potential followed those, and proposed 4 routes. The meta-GGA r²SCAN took a single point at each one's top, and relaxed the ends of the lowest 3, with all atoms free in a fixed lattice. It ran a climbing-image nudged elastic band of five inner images on 2 of them, and the one with about the lowest top is given, with a preference for the named bonds and for low ends. That path's top came before one of its bonds broke, so it was run again for the part in which that breaks, which is the part given. The screened hybrid HSE06 then relaxed that route's ends and band again. The values in the double range-separated hybrid HISS are single points on HSE06's structures. A charge's periodic images are removed by this study's own solution of Komsa and Pasquarello's model for layered dielectrics. A band edge is the bulk's in the same functional, lined up by the potential in its layer. Every functional's start, top and end were solved with a search for lower electronic states. This is one step at one site of one model, and another mechanism can be lower. The energies have no vibrations, tunnelling or temperature.", "known_errors": "Against 10 measured activation energies of H₂'s reaction with dangling bonds and of the H's loss, with zero-point terms, HSE06 was 0.35 eV off on average (16% of their size). That missed our marks, but beat predicting no change between like cases. The others' mean misses were: HISS 0.36 eV (17%), r²SCAN 0.39 eV (18%). At the Si and Ge of a channel, its barriers counted from H₂ in the gas were on average 0.33 eV too low (21%), and its energies to free an H atom 0.48 eV too high (18%). Some of the measured barriers count from H₂ dissolved in the oxide, which could move that first error by 0.1 eV (6%) either way. Those are all in Si, SiGe, SiC or SiO₂, and no other material's, passivant's or step's energy was checked. In 162 cases drawn at random, a wider search from another seed found a top over 0.1 eV lower in r²SCAN for 11, by up to 1.05 eV (65% of its barrier). In 124 cases, VASP's r²SCAN barrier on the same structures differed by 0.01 eV on average (0.9%).", "notes": ["This is only the part of a route in which O188–H255 breaks, and its start is a well on that route. ", "In r²SCAN another route's start, with the reactants placed otherwise, lies 0.18 eV under this one's, so the barrier from there is that much higher."], "conventions": "The reaction energy is the end's less the start's. Each is this route's own local minimum, with the reactants or the products side by side, and their lowest form can lie well under it. Atoms keep their numbers in the clean stack, but for added ones and the site's own H, which follow those, and z runs across the layers. Each near atom is given in one periodic image, so a bond may cross the cell's edge. An IAO charge is an atom's charge in our DFT code's intrinsic atomic orbitals. This thin cell's gap is wider than the bulk's, so it can hold a carrier on atoms that it would leave in a thick layer.", "bonds_in_HSE06": {"broken": ["Al178–H254", "O188–H255"], "formed": ["Al178–O215", "H254–H255"]}, "barrier_eV": {"HSE06": 0.17, "HISS": 0.23, "r²SCAN": 0.1}, "reverse_barrier_eV": {"HSE06": 0.4, "HISS": 0.5, "r²SCAN": 0.41}, "reaction_energy_eV": {"HSE06": -0.23, "HISS": -0.27, "r²SCAN": -0.3}, "agreement_of_the_functionals": {"spread_of_the_barrier": "0.13 eV, or 76% of HSE06's barrier", "all_give_the_reaction_energy_one_sign": true}, "paths": {"HSE06": {"distance_along_it_angstrom": [0.0, 0.25, 0.55, 0.85, 1.27, 1.55, 1.81], "uncorrected_energy_eV": [0.0, 0.01, 0.08, 0.19, -0.1, -0.2, -0.22], "lengths_angstrom": {"Al136–H254": [3.12, 3.11, 3.06, 3.0, 2.97, 3.0, 3.1], "Al152–H254": [2.09, 2.15, 2.26, 2.35, 2.35, 2.3, 2.29], "Al178–O215": [2.71, 2.55, 2.3, 2.14, 1.97, 1.93, 1.93], "Al178–H254": [1.68, 1.69, 1.73, 1.84, 2.07, 2.17, 2.15], "O188–H255": [0.99, 1.0, 1.02, 1.22, 1.66, 1.86, 1.97], "H254–H255": [1.45, 1.41, 1.29, 1.0, 0.78, 0.76, 0.76]}}, "r²SCAN": {"distance_along_it_angstrom": [0.0, 0.35, 0.74, 0.98, 1.21, 1.49, 1.73], "uncorrected_energy_eV": [0.0, 0.03, 0.12, 0.0, -0.17, -0.26, -0.28], "lengths_angstrom": {"Al152–H254": [2.1, 2.21, 2.35, 2.37, 2.35, 2.3, 2.29], "Al178–O215": [2.73, 2.48, 2.19, 2.08, 1.98, 1.94, 1.94], "Al178–H254": [1.68, 1.7, 1.82, 1.94, 2.07, 2.17, 2.15], "O188–H255": [1.0, 1.02, 1.2, 1.46, 1.67, 1.86, 1.97], "H254–H255": [1.42, 1.33, 1.02, 0.84, 0.78, 0.76, 0.75]}}}, "hydrogen's_vibrations_in_r²SCAN": {"moving_atoms_with_all_others_held": ["H254", "H255"], "harmonic_modes_per_cm": {"start": [927, 949, 1054, 1186, 1566, 2957], "top": ["305i", 838, 1004, 1490, 1529, 1647], "end": [415, 584, 664, 728, 947, 4153]}, "zero_point_energy_to_add_eV": {"barrier": {"H": -0.132, "D": -0.093}, "reverse_barrier": {"H": -0.061, "D": -0.043}, "reaction_energy": {"H": -0.071, "D": -0.05}}}, "rates": {"about": "Estimates as (kT/h) exp(−barrier/kT), with any zero-point term above, and with no entropy or tunnelling. They are for atoms that already lie as at that end, so the supply of a reactant isn't in them. A barrier under 0.15 eV has none, nor has a path with no top between its ends, or an end that is held or that lies over a dip. The isotope ratio is from the harmonic partition functions of the modes above. An error of 0.1 eV is a factor of 18 at 125 °C, and of 6 at 400 °C.", "reverse at 125 °C": {"log10_per_second": {"HSE06": 8.6, "HISS": 7.4, "r²SCAN": 8.5}, "spread_in_decades": 1.2, "rate_over_that_with_D_for_every_moving_H": 2.5}, "reverse at 400 °C": {"log10_per_second": {"HSE06": 10.6, "HISS": 9.9, "r²SCAN": 10.5}, "spread_in_decades": 0.7, "rate_over_that_with_D_for_every_moving_H": 2.1}}, "electrons_in_HSE06": {"gap of ZnO, eV": 2.52, "start": {"iao_charges": {"H254": -0.28, "H255": 0.36, "Al136": 1.28, "Al178": 1.22, "Al152": 1.18, "O188": -0.83}}, "top": {"iao_charges": {"H254": -0.22, "H255": 0.26, "Al136": 1.29, "Al178": 1.28, "Al152": 1.2, "O188": -0.91}}, "end": {"iao_charges": {"H254": 0.0, "H255": 0.09, "Al136": 1.29, "Al178": 1.34, "Al152": 1.2, "O188": -1.03}}}, "ends_in_HSE06": {"start": [{"atom": "H254", "bonds_angstrom": {"Al178": 1.679}}, {"atom": "H255", "bonds_angstrom": {"O188": 0.99}}, {"atom": "Al136", "bonds_angstrom": {"O232": 1.795, "O248": 1.844, "O184": 1.856, "O198": 1.887, "O180": 1.89}}, {"atom": "Al178", "bonds_angstrom": {"H254": 1.679, "O198": 1.727, "O209": 1.747, "O214": 1.813}, "bond_angles_degrees": [92.6, 97.4, 108.7, 113.8, 119.4, 120.7]}, {"atom": "Al152", "bonds_angstrom": {"O113": 1.77, "O194": 1.771, "O120": 1.936, "O196": 1.944, "O246": 1.958}}, {"atom": "O188", "bonds_angstrom": {"H255": 0.99, "Al133": 1.898, "Al135": 1.953, "Zn58": 2.195}, "bond_angles_degrees": [88.7, 95.1, 104.7, 105.8, 122.5, 127.4]}], "end": [{"atom": "H254", "bonds_angstrom": {"H255": 0.756}}, {"atom": "H255", "bonds_angstrom": {"H254": 0.756}}, {"atom": "Al136", "bonds_angstrom": {"O232": 1.793, "O184": 1.829, "O248": 1.856, "O198": 1.904, "O180": 1.906}}, {"atom": "Al178", "bonds_angstrom": {"O198": 1.719, "O209": 1.752, "O214": 1.794, "O215": 1.934}, "bond_angles_degrees": [83.8, 88.8, 112.3, 115.3, 119.4, 124.1]}, {"atom": "Al152", "bonds_angstrom": {"O194": 1.762, "O113": 1.774, "O120": 1.872, "O196": 1.887, "O246": 2.019}}, {"atom": "O188", "bonds_angstrom": {"Al133": 1.772, "Al135": 1.84, "Zn58": 1.991}, "bond_angles_degrees": [107.2, 121.5, 128.3]}]}, "near_atoms_in_HSE06_angstrom": {"start": {"H255": [0.17, -0.29, -0.27], "H254": [0.04, 0.9, 0.55], "O188": [-0.28, -0.82, -0.97], "Al133": [-1.95, 0.07, -0.82], "Al178": [-0.69, 0.15, 1.86], "O214": [-2.12, -0.35, 0.88], "Zn58": [0.86, 0.28, -2.48], "O198": [0.58, -0.97, 2.21], "Al135": [0.11, -2.68, -0.51], "O194": [-1.69, 1.73, -1.26], "Al152": [-0.28, 2.6, -0.63], "O184": [1.83, -2.11, 0.28], "O232": [2.76, 0.61, 0.71], "Al136": [2.36, -0.91, 1.59], "O113": [1.22, 3.01, 0.21], "O196": [0.75, 2.22, -2.24], "O246": [-1.27, 2.97, 1.02], "O209": [-1.21, 1.26, 3.11], "Al177": [2.37, 2.31, 1.35], "O191": [1.23, 2.03, 2.8], "O114": [-1.6, -3.23, -1.06], "O227": [0.83, -3.04, -2.18], "Al164": [-0.4, 2.92, 2.66], "Al148": [-3.33, -1.04, 2.06], "O215": [-2.43, -0.97, 3.6], "O248": [2.67, -0.64, 3.39], "Al165": [1.14, -1.56, 3.88], "Al175": [2.15, -3.67, 1.12], "O120": [-0.48, 4.5, -0.97], "O180": [4.15, -1.53, 1.55], "Al143": [0.58, 4.72, 0.53], "Al167": [-2.21, 0.59, 4.43]}, "top, those over 0.1 Å from the start": {"H255": [0.0, 0.0, 0.0], "H254": [0.01, 0.75, 0.67], "Al178": [-0.89, -0.09, 2.04], "O214": [-2.21, -0.4, 0.85], "Zn58": [0.79, 0.24, -2.36], "Al148": [-3.43, -1.1, 2.02], "O215": [-2.28, -0.92, 3.43]}, "end, those over 0.1 Å from the start": {"H255": [0.15, 0.47, 0.43], "H254": [0.07, 1.09, 0.85], "Al178": [-0.97, -0.21, 2.21], "Zn58": [0.76, 0.2, -2.3], "Al135": [0.09, -2.55, -0.52], "Al152": [-0.28, 2.68, -0.75], "Al148": [-3.45, -1.1, 2.01], "O215": [-2.29, -0.91, 3.44]}}, "other_routes_in_r²SCAN": ["Its end relaxed to the start's bonds, or most of the way.", "Its top lies 0.55 eV over the given one's."], "run_times": ["r²SCAN relaxation in our DFT code (253 atoms): 73 s on 16 vCPUs (AMD EPYC).", "r²SCAN single point with a search for lower states in our DFT code, 4 runs (253 to 254 atoms): 106 to 240 s each on 16 vCPUs (AMD EPYC, Intel Xeon).", "sketches of the reaction's routes from a model of springs: 3 s on 2 vCPUs (Intel Xeon).", "searches for saddles and their ends with a learned potential, and not DFT (254 atoms): 50 s on one shared H100.", "r²SCAN single point in our DFT code, 4 runs (254 atoms): 54 to 157 s each on 16 vCPUs (AMD EPYC, Intel Xeon).", "r²SCAN relaxation of a reaction's end in our DFT code, 9 runs (254 atoms): 54 to 434 s each on 16 vCPUs (AMD EPYC, AMD EPYC 9755, Intel Xeon).", "r²SCAN elastic band in our DFT code, 3 runs (254 atoms): 490 to 839 s each on 16 vCPUs (AMD EPYC).", "HSE06 relaxation in our DFT code (253 atoms): 286 s on 16 vCPUs (AMD EPYC).", "HSE06 single point with a search for lower states in our DFT code (253 atoms): 45 s on one H200.", "HSE06 relaxation of a reaction's end in our DFT code, 2 runs (254 atoms): 250 to 523 s each on 16 vCPUs (AMD EPYC, Intel Xeon).", "HSE06 elastic band in our DFT code (254 atoms): 66 s on one H100.", "HSE06 single point with a search for lower states in our DFT code, 3 runs (254 atoms): 34 s each on one H100.", "HISS single point with a search for lower states in our DFT code, 3 runs (254 atoms): 47 to 48 s each on one H100.", "HISS single point with a search for lower states in our DFT code (253 atoms): 56 s on one H200.", "r²SCAN displacements of hydrogen in our DFT code, 3 runs (254 atoms): 261 to 311 s each on 16 vCPUs (AMD EPYC)."]}